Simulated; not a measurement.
{"fragment": "HCHO", "formula": "CH2O", "covered_by": "chd*, 3 in the cell, or 1.9 a nm²", "abbreviations": {"chd": "1,3-cyclohexadiene, C6H8"}, "face": "Ru(0001)", "about": "Part of a network of reactions for the thermal atomic layer deposition of Ru on itself. The slab was cut from the crystal at rev-vdW-DF2's lattice (a = 2.711, c = 4.276 Å), and is 6.4 Å thick, with its lowest 50% of atoms held. In rev-vdW-DF2's tests of this slab with Cl, CO and an adatom, a finer k-mesh than the energies' moved an energy of adsorption by up to 0.01 eV (0.5%), a wider cell (where the site was the same) by 0.01 eV (0.6%), and more held layers by 0.07 eV (3.3%), where the percentages are of those energies' mean size.", "method": "Plane-wave PAW DFT in our DFT code. rev-vdW-DF2 made the structures and vibrations, from starts that learned potentials proposed, and r²SCAN+rVV10, optB88-vdW and RPBE are single points on those structures. optB88-vdW is close kin to rev-vdW-DF2, so their agreement shows little. RPBE has no dispersion, so it binds large fragments too weakly, to the slab and to each other. A star marks what is adsorbed. Energies are electronic, with no zero-point energy unless they say so. PET-MAD ran with D3 dispersion. The slab is Ru100, with its lowest 50 atoms held, in a cell of 1.59 nm² by 22.5 Å, with a dipole correction. Its k-mesh is 2×2 shifted for structures and 3×3 shifted for energies, which are extrapolated from a Gaussian smearing of 0.2 eV. Each energy had a search for lower electronic states. rev-vdW-DF2's also tested for a magnet, and the other methods have spin only where it found one. In a bond or a structure the slab's atoms are marked (s) and the layer's (l), and z is from the slab's highest atom under the layer alone. Atoms count as bonded within 1.22 times the sum of their covalent radii plus 0.1 Å, and hollows of different stacking aren't told apart. Wavenumbers are with the slab held still, so by the reduced mass the stretch of a bond to one of its atoms is too low, by up to about half where that atom is much the lighter. The layer is held still too, so the stretch of a heavy atom's bond to one of its light atoms can be several times too low. The layer's copies are spectators, and whatever the equation names is added to them. Every structure has that same count, which stay whole on the slab but are arranged anew, and its energy is taken against the layer alone, as its own search arranged it, which needn't be the lowest way. What is added can squeeze the spectators into the rest of a small cell, which can cost more than on a wide face at this coverage. Only a metal atom that is added, bare or in a complex, may bond to spectators, and not if one of its ligands is their like. Any other bond to one counts as another species, and so as another step. Whether such a layer would form, or last at a process's temperature, isn't tested here.", "the_layer_alone_in_rev-vdW-DF2": {"copies_by_their_bonds": {"C to 1 Ru (×3); C to 2 Ru; H to 1 Ru": 3}}, "known_errors": ["Against 9 binding energies of H, O and small molecules on Ru, Rh and Ir, derived from measurements, the mean absolute error was 0.33 eV (29% of the mean size) in rev-vdW-DF2, 0.49 (43%) in r²SCAN+rVV10, 0.33 (29%) in optB88-vdW and 0.29 (25%) in RPBE. In rev-vdW-DF2, all of them were too strong. RPBE's error is mostly that of NH₃ and two alkanes, which it binds too weakly or not at all. In rev-vdW-DF2, 7 differences between them of over 0.2 eV (0.61 on average) were 25% off, and 100% had the right sign. So rev-vdW-DF2 missed our pass mark (0.2 eV and 25%, with differences under 50% off and 85% right in sign). Trends between faces are barely tested. No measured case had a halogen, a precursor or a large ligand, or was on Mo or a compound.", "That check is of clean faces. Among spectators only two values were checked, water's binding among O on Ru and CO's barrier to burning among O on Rh (with 0.44 of a layer, against the measured 0.5), and the mean absolute error was 0.18 eV (20% of the mean size) in rev-vdW-DF2, 0.33 (37%) in r²SCAN+rVV10, 0.18 (21%) in optB88-vdW and 0.27 (30%) in RPBE. These are too few for a pass.", "A lower arrangement may exist. A fragment that is no step's reactant has seldom had such a start.", "Of 161 random states and tops on covered faces, a search twice as long from another seed found one lower by over 0.1 eV for 29 (18%), by 1.12 eV at most, and only a higher one for 25. It found one for 1 of the 2 that had none.", "In 14 random cases with no spin in the narrower cells, VASP's r²SCAN+rVV10 gave the saddles' heights over their two ends within 0.008 eV of this program's on average (1.0% of their mean size), and 0.04 eV at worst."], "search": "The learned potential PET-MAD relaxed 73 starts, and then 32 changes to the lowest. Another learned potential relaxed the lowest again. DFT relaxed 4 of the proposed structures.", "reaction": "HCHO(g) → HCHO*", "its_energy_eV": {"covered": {"rev-vdW-DF2": -1.43, "r²SCAN+rVV10": -1.56, "optB88-vdW": -1.46, "RPBE": -0.5, "range": "1.06 eV, 86% of their mean size (0.13 eV without RPBE)", "signs": "agree"}, "clean": {"rev-vdW-DF2": -1.39, "r²SCAN+rVV10": -1.61, "optB88-vdW": -1.36, "RPBE": -0.59}}, "rise_from_the_clean_face_eV": {"rev-vdW-DF2": -0.04, "r²SCAN+rVV10": 0.04, "optB88-vdW": -0.1, "RPBE": 0.08, "range": "0.18 eV, of values near zero (0.14 eV without RPBE)", "signs": "differ"}, "in_rev-vdW-DF2": {"bonded": "C to 1 Ru; O to 2 Ru", "bonded_on_the_clean_face": "C to 1 Ru; O to 2 Ru", "bonds_to_the_slab_Å": {"C1–Ru(s)": [2.14], "O4–Ru(s)": [2.15, 2.17]}, "own_bonds_Å": {"C1–H2": 1.11, "C1–H3": 1.1, "C1–O4": 1.42}, "bader_charge_e": -0.68, "bader_charges_e": {"C1": 0.3, "H2": -0.0, "H3": 0.0, "O4": -0.98}, "work_function_eV": {"the_layer_alone": 3.68, "with_it": 3.86}, "wavenumbers_cm-1": "160 204 243 385 469 607 872 1087 1127 1400 2866 2924", "to_the_nearest_spectators_Å": ["H3–H(l) 2.24", "H2–H(l) 2.26", "O4–H(l) 2.94"], "structure_Å": "C1 0.00 0.00 1.86; H2 -0.17 -0.92 2.45; H3 0.69 0.68 2.40; O4 -1.23 0.65 1.58; Ru(s) 0.75 -0.49 -0.09; Ru(s) -1.97 -0.45 -0.13; Ru(s) -0.68 1.82 -0.14; H(l) 0.24 2.87 2.27; H(l) 0.12 -3.13 2.07; H(l) -4.02 1.34 2.19"}, "notes": ["Some of the clean face's values are from a cell of another width."], "run_times": ["a search for a fragment's layers with the learned potential PET-MAD (226 atoms): 4,389 s on 16 vCPUs (AMD EPYC).", "anneals by molecular dynamics, and relaxations with a learned potential, and not DFT (142 atoms): 111 s on one shared H100.", "relaxations with a learned potential, and not DFT, 2 runs (142 to 146 atoms): 1 s each on one shared H100.", "rev-vdW-DF2 relaxation of a slab in our DFT code, 8 runs (142 to 146 atoms): 220 to 905 s each on 16 vCPUs (AMD EPYC, Intel Xeon).", "rev-vdW-DF2 single point on a slab in our DFT code, with a search for lower electronic states, 5 runs (142 to 146 atoms): 122 to 1,370 s each on 16 vCPUs (AMD EPYC, Intel Xeon).", "a search for a fragment's poses with the learned potential PET-MAD (104 atoms): 192 s on 16 vCPUs (AMD EPYC).", "a search for a fragment's poses among spectators with the learned potential PET-MAD (146 atoms): 802 s on 16 vCPUs (Intel Xeon).", "r²SCAN+rVV10 single point on a slab in our DFT code, with a search for lower electronic states, 2 runs (142 to 146 atoms): 383 to 384 s each on 16 vCPUs (AMD EPYC).", "optB88-vdW single point on a slab in our DFT code, with a search for lower electronic states, 2 runs (142 to 146 atoms): 109 to 143 s each on 16 vCPUs (AMD EPYC, Intel Xeon).", "RPBE single point on a slab in our DFT code, with a search for lower electronic states, 2 runs (142 to 146 atoms): 147 to 170 s each on 16 vCPUs (Intel Xeon).", "rev-vdW-DF2 force constants of an adsorbate by finite differences in our DFT code (146 atoms): 2,107 s on 16 vCPUs (Intel Xeon)."]}